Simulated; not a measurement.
{"formula": "Zn2MoO4(SeO3)", "space_group": "P2_1", "property": "relaxed structure and ground state", "method": {"name": "r²SCAN", "program": "VASP 6.6.1", "in_general": "The crystal is relaxed with density functional theory in VASP, a plane-wave PAW code, using r²SCAN, a meta-GGA functional, with spin. DFT starts from a learned potential's guess (PET-MAD or PET-OMat) where that lies near the starting structure, and from the starting structure too where the guess goes far. A few collinear magnetic orders are tried wherever a moment survives, and the relaxation keeps the starting symmetry unless such an order lowers it. All this is at 0 K, for perfectly ordered crystals, without zero-point energy, spin–orbit coupling, a Hubbard U or long-range dispersion forces. VASP gives the energies, forces and stresses, and our own optimiser moves the atoms and the cell, with the stress corrected for the finite cutoff."}, "values": {"volume_Å3_per_atom": 13.93, "density_g_per_cm3": 4.53, "formation_energy_eV_per_atom": -1.628, "cohesive_energy_eV_per_atom": 4.42, "band_gap_eV": 4.14, "least_direct_gap_eV": 4.14, "magnetic_order": "none"}, "structure": {"cell": {"a": 5.151, "b": 8.328, "c": 7.225, "beta": 98.64}, "sites": [["Zn", "2a", 0.0343, 0, 0.2722], ["Zn", "2a", 0.4396, 0.1766, 0.9861], ["Mo", "2a", 0.4271, 0.6649, 0.4837], ["Se", "2a", 0.0388, 0.878, 0.8845], ["O", "2a", 0.1676, 0.3433, 0.9521], ["O", "2a", 0.2029, 0.6982, 0.8802], ["O", "2a", 0.2204, 0.5136, 0.551], ["O", "2a", 0.2519, 0.8458, 0.4497], ["O", "2a", 0.2595, 0.9764, 0.0484], ["O", "2a", 0.2958, 0.1869, 0.3368], ["O", "2a", 0.4765, 0.1093, 0.7322]], "relaxed_in": "r²SCAN", "starting_structure": "a measured one from the Crystallography Open Database", "before_relaxation": {"space_group": "P2_1", "cell": {"a": 5.181, "b": 8.324, "c": 7.154, "beta": 98.41}, "sites": [["Zn", "2a", 0.0326, 0, 0.2727], ["Zn", "2a", 0.4387, 0.1808, 0.9939], ["Mo", "2a", 0.4259, 0.6681, 0.4849], ["Se", "2a", 0.0429, 0.8792, 0.8822], ["O", "2a", 0.1622, 0.3446, 0.9532], ["O", "2a", 0.2018, 0.6987, 0.8757], ["O", "2a", 0.2207, 0.5145, 0.5447], ["O", "2a", 0.2507, 0.8475, 0.4551], ["O", "2a", 0.2667, 0.9731, 0.0444], ["O", "2a", 0.304, 0.1872, 0.3297], ["O", "2a", 0.4735, 0.1173, 0.7305]]}}, "measured": ["Measured at 293 K: a = 5.181 Å, b = 8.324 Å, c = 7.154 Å and β = 98.41° (Nguyen et al., Inorganic Chemistry, 2011; COD 4325286). The relaxed volume is 0.4% larger. In the measured cell, the relaxed fractional coordinates put every atom within 0.08 Å of its measured place."], "notes_on_the_results": {"notes": ["Relaxed Zn₂MoO₄(SeO₃): space group P2_1, 22 atoms in the primitive cell, 13.93 Å³ per atom, 4.53 g/cm³", "Neighbours: Zn1 has 6 O at 1.97 to 2.24 Å [ZnO₆ octahedron, uneven bonds, angles 69 to 107°]. Zn2 has 5 O (4 at 1.95 to 1.99 and 1 at 2.75 Å) [1 more O at 2.97 Å]. Mo has 4 O at 1.75 to 1.79 Å [MoO₄ tetrahedron]. Se has 3 O (2 at 1.72 and 1 at 1.73 Å) [SeO₃ trigonal pyramid]. O1 and O2 have 1 Se at 1.72 to 1.73 Å and 2 Zn (1 at 1.96 and 1 at 2.21 to 2.24 Å). O3, O4 and O7 have 1 Mo at 1.75 to 1.77 Å and 1 Zn at 1.95 to 2.03 Å (Mo–O–Zn 135 to 149°). O5 has 1 Se at 1.72 Å and 2 Zn at 1.99 and 2.14 Å. O6 has 1 Mo at 1.79 Å and 2 Zn at 2.07 and 2.75 Å. The shortest Zn–Mo distance is 3.35 Å and Zn–Zn 3.48 Å.", "Formation energy: −1.628 eV per atom, from hcp Zn (space group P6_3/mmc), bcc Mo (space group Im-3m), trigonal Se (space group P3_121) and O₂ molecules.", "Magnetism: no moments survive from a start with parallel spins.", "Band gap (r²SCAN): 4.14 eV, direct, at Γ. The valence bands are as high at a point near k = (0.01, 0.17, −0.05), to within 0.01 eV. Here k is in the reciprocal axes of the conventional cell."]}, "run_times": {"this_calculation": ["The learned potential PET-MAD, first guess at the structure, which DFT may not use (22 atoms): 18 s on 4 vCPUs (AMD EPYC).", "VASP, r²SCAN single point (22 atoms, 20 k-points, spin-polarised, light settings): 8.6 min on 4 vCPUs (Intel Xeon).", "VASP, r²SCAN single point (22 atoms, 72 k-points): 3.3 min on 16 vCPUs (AMD EPYC).", "The learned potential PET-OMat, finite-difference Hessian to precondition DFT's relaxation (22 atoms): 11 s on 4 vCPUs (AMD EPYC).", "VASP, r²SCAN relaxation (22 atoms, 20 k-points, 4 steps): 8.2 min on 16 vCPUs (AMD EPYC).", "VASP, r²SCAN single point with band energies (22 atoms, 36 k-points, bands at 113 k-points): 14 min on 16 vCPUs (AMD EPYC).", "Together these used 7.5 vCPU-hours."]}}